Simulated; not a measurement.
{"formula": "Al2Si4O11", "space_group": "P-1", "property": "point defect", "of": {"defect": "F on O's site", "site": ["O", "1a", 0, 0, 0]}, "method": {"name": "r²SCAN+rVV10 supercell at one k-point, searched from several starting structures in PBEsol, corrected for its size, and set against HSE06's band edges", "program": "VASP 6.6.1, with our DFT code for the band edges and the permittivity, and pydefect 0.10.1 for the correction", "known_error": "Twenty donors' levels were 0.15 eV from measured ones on average, but the seven deeper than 0.1 eV were 0.4 off and the worst 1.4; formation energies were 0.5 eV off for Schottky and Frenkel pairs, nearly all in halides, and a like calculation of neutral oxygen vacancies was 0.8 eV off."}, "notes": ["The remaining notes are on the crystal's structure and ground state.", "The gap in r²SCAN+rVV10 is typically 20 to 30% too narrow, by our tests."], "caution": "Some of these results are doubtful; see the notes after them.", "structure": {"cell": {"a": 5.182, "b": 5.189, "c": 9.364, "alpha": 85.86, "beta": 79.27, "gamma": 61.36}, "sites": [["Al", "2i", 0.1879, 0.1873, -0.0002], ["Si", "2i", 0.2324, 0.5103, 0.7021], ["Si", "2i", 0.4129, 0.137, 0.2993], ["O", "1a", 0, 0, 0], ["O", "2i", 0.0613, 0.2812, 0.3687], ["O", "2i", 0.1163, 0.4895, 0.8749], ["O", "2i", 0.3998, 0.1813, 0.6319], ["O", "2i", 0.461, 0.6432, 0.6755], ["O", "2i", 0.449, 0.0757, 0.1259]], "relaxed_in": "r²SCAN+rVV10", "starting_structure": "a measured one from the Crystallography Open Database"}, "values": {"host_band_gap_eV": 6.12, "stable_charges": [1, -1], "further_charges_may_be_stable": true, "transition_levels": [{"charges": "+1/-1", "above_valence_band_eV": 4.85, "below_conduction_band_eV": 1.27}], "formation_energy_with_fermi_level_at_valence_band_top_eV": {"+1": -3.1, "0": 1.84, "-1": 6.6}, "formation_energy_with_fermi_level_in_mid_gap_eV": -0.04, "growth_for_these_energies": {"favours_the_defect": "most", "chemical_potentials_from_elements_at_0_K_eV": {"F": -4.89, "O": -4.58}, "in_equilibrium_with": ["the phases into which the crystal would decompose, in its place", "elemental Si", "solid SiO₂ from the Materials Project", "solid Al₂SiO₄F₂ from the Materials Project"]}, "capture_of_a_carrier": {"charge_before": -1, "captures": "hole", "zero_phonon_line_eV": 4.76, "relaxation_energy_eV": 1.81, "mean_phonon_energy_meV": 64, "huang_rhys_factor": 28.1, "classical_barrier_to_nonradiative_capture_eV": 1.2, "emission_peak_if_radiative_eV": 2.95, "emission_width_at_300_K_eV": 0.87}}, "ground_state": {"method": "r²SCAN+rVV10", "program": "our DFT code", "energy_above_hull_meV_per_atom": 56, "magnetic_order": "none"}, "notes_on_the_results": {"notes": ["Charges from +1 to −1 were calculated, in a supercell of 68 atoms whose images lie 10.4 Å apart. There, at one mean-value k-point, away from Γ, VASP relaxed ten defect structures with PBEsol, and then, with r²SCAN+rVV10, the best at each charge that the defect held. A relaxation stops, often at its first step in the second functional, once it is predicted to gain under 4 meV more in the first or 8 meV in the second, and that gain is counted. One that runs out of steps may have up to 50 meV left. The size correction (after Kumagai and Oba) uses a static permittivity of 4.1 to 5.8 by axis. Of three sites it is on the one that is lowest at a charge of +1, by 1.75 and 2.28 eV in PBEsol. Its other charges were started only there, and on another site its levels may differ. Of the six sites that O has, only three were calculated.", "Aligned by the mean electrostatic potential, HSE06's valence-band top lies 0.84 eV below r²SCAN+rVV10's, and its conduction-band bottom 0.44 eV above r²SCAN+rVV10's, whose gap is 4.84 eV with the supercell's settings. Unless it is said below, a deep level stays put while those edges move, so its depth changes by that edge's shift.", "The level (+1/−1) takes more than one electron at once, but there the charge 0 lies 0.09 eV higher, so near that a negative U isn't shown.", "At a charge of +1, it has 2 Al at 1.79 Å, where O had 2 Al at 1.67 Å. At a charge of −1, it has 2 Al at 2.00 to 2.03 Å, where O had 2 Al at 1.67 Å, and lies 1.5 Å off the site.", "These energies put the crystal 56 meV per atom above its competing phases of other formulas, so it is taken as level with them, which narrows the chemical potentials' range or fixes them.", "At a charge of −1 the defect can capture a hole from the valence-band top, which frees 4.76 eV. The atoms then move, by 2.8 amu^½ Å in mass-weighted distance, and give 1.81 eV to phonons, so the emission peaks at 2.95 eV. Of that relaxation, 0.43 eV is the correction for the cell's size, mostly for the ions' polarisation beyond it. The motion and its forces are only those within the cell. By the forces that set off that motion, the phonons' mean energy is 64 meV, and so the Huang–Rhys factor is 28. That makes the band 0.80 eV wide at half its height in the cold, and 0.87 eV at 300 K. The two states' parabolas cross 1.2 eV up, which is the classical barrier to capture without light. Any error in HSE06's gap passes into these energies. This capture is at the level (0/−1), 4.76 eV above the valence-band top and 1.36 eV below the conduction-band bottom. That isn't among the levels above, since the state at a charge of 0 misses being stable by 0.09 eV where it comes nearest. In that state, with one unpaired electron and 59% of the atoms' spin on two Al and one F, it has 2 Al at 1.86 Å, where O had 2 Al at 1.67 Å, and lies 1.1 Å off the site. Stiff modes rule the phonons' mean energy, so the Huang–Rhys factor is a lower bound. The hole is taken from its band's edge, though by this method it first traps itself in this crystal, by 1.14 eV, which would lower the zero-phonon line by as much. In our tests in GaN, this method's emission peaks were 0.15 to 0.9 eV too low.", "F₂ and O₂ are taken as no richer than at 1000 K and 1 bar, and all else is at 0 K. With the Fermi level less than 3.10 eV above the valence-band top its energy is below zero, so it would form until it had pushed the Fermi level back. No growth is in equilibrium with so unstable a crystal. Its own atoms' chemical potentials are on average 0.06 eV higher than those that are used, and one element's may be several times that, which would shift the formation energies, but not the levels.", "Only the nearest neighbours are listed, so longer bonds may be left out. HSE06 often makes so wide a gap too narrow, by a few tenths of an eV or, in the widest, by over 2 eV, so levels may lie further from one edge or both than is given, and one just inside the true gap may be missed. The edges' error also passes into the formation energies of charged states, and of those with a shallow or localised carrier."]}, "run_times": {"this_property": ["Our DFT code, r²SCAN single point (17 atoms, 60 k-points): 8 s on 4 vCPUs (AMD EPYC).", "Our DFT code, r²SCAN single point (17 atoms, 196 k-points): 7 s on 16 vCPUs (AMD EPYC).", "Our DFT code, r²SCAN single point with band energies, 2 runs (17 atoms): 7 s (60 k-points, bands at 132 k-points) and 7 s (108 k-points, bands at 4 k-points) on 16 vCPUs (AMD EPYC).", "Our DFT code, r²SCAN single point with band energies (17 atoms, 60 k-points, bands at 7 k-points): 7 s on 4 vCPUs (AMD EPYC).", "Our DFT code, HSE06 single point with band energies (17 atoms, 30 k-points, bands at 1 k-point): 54 s on 16 vCPUs (AMD EPYC).", "Our DFT code, r²SCAN DFPT Γ-point phonons, permittivity and Born charges with their ground state (17 atoms, 60 k-points, further k-points of its own for the field's response): 27 s on 16 vCPUs (AMD EPYC).", "pydefect, finite-size charge corrections, 10 runs: 2 to 3 s each on 4 vCPUs (AMD EPYC), summing to 22 s.", "Its runs, timed or not, include those on the perfect crystal, and any on an element, but not those behind its hull of competing phases."]}}